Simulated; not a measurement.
{"formula": "CaGa4S7", "space_group": "Pmn2_1", "property": "band gap", "method": {"name": "HSE06, without phonons or spin–orbit coupling, but for the values that name the coupling", "program": "dft", "known_error": "In our tests on 150 semiconductors to which it gave 1 to 4 eV, HSE06 missed the measured gap by 0.3 eV on average, and was up to about 1 eV too narrow in ionic ones."}, "notes": ["Coordinates of k are in the reciprocal axes of the conventional cell."], "structure": {"cell": {"a": 15.043, "b": 6.261, "c": 6.08}, "sites": [["Ca", "2a", 0, 0.0802, 0], ["Ga", "4b", 0.1209, 0.6512, 0.2265], ["Ga", "4b", 0.2491, 0.8336, 0.7377], ["S", "2a", 0, 0.8192, 0.3668], ["S", "4b", 0.1158, 0.7246, 0.86], ["S", "4b", 0.1168, 0.303, 0.3202], ["S", "4b", 0.249, 0.8128, 0.3539]], "relaxed_in": "r²SCAN", "starting_structure": "a calculated one from the Alexandria database"}, "values": {"band_gap_eV": 3.79, "gap_type": "direct", "valence_top_at": "Γ", "conduction_bottom_at": "Γ", "least_direct_gap_eV": 3.79, "band_gap_with_spin_orbit_eV": 3.79}, "ground_state": {"method": "r²SCAN", "program": "dft", "energy_above_hull_meV_per_atom": 50, "band_gap_eV": 3.18, "magnetic_order": "none"}, "notes_on_the_results": {"notes": ["The valence bands are as high at the zone-boundary point k = (0, 0.5, 0), to within 0.01 eV.", "Spin–orbit coupling doesn't change the gap in r²SCAN on this structure, and so is taken not to change HSE06's."]}, "run_times": {"this_property": ["HSE06 single point with band energies (24 atoms, 12 k-points, bands at 6 k-points): 32 s on 16 vCPUs (AMD EPYC).", "r²SCAN+SOC single point with band energies (24 atoms, 18 k-points, with a search for the band edges over many further k-points): 2.3 min on 16 vCPUs (AMD EPYC).", "Together these used 46 vCPU-minutes.", "Of these, the runs added for a study of the band edges with spin–orbit coupling (methods run: r²SCAN+SOC) used 37 vCPU-minutes.", "A calculation may also rest on runs that weren't added for it."]}}